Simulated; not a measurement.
{"formula": "Ba2Ag12In7", "space_group": "P-6", "property": "plasma frequency and Fermi velocity", "method": {"name": "r²SCAN", "program": "The DFT code and BoltzTraP2 26.3.1", "known_error": "In our tests on 28 metals, its plasma frequencies missed the measured ones by 13% in the median and were mostly too high, most of all in the magnets Fe and FeSn, at 1.7 and 2.6 times the measured."}, "notes": ["BoltzTraP2 interpolated the bands from 980 irreducible k-points. The sums over the Fermi surface are at 300 K, without spin–orbit coupling. The plasma frequency is Drude's, unscreened. All electrons are taken to have one mean free path λ, which isn't calculated. Correlations that make electrons heavier are left out."], "values": {"plasma_frequency_eV": 3.67, "rms_fermi_velocity_1e5_m_per_s": 6.34, "resistivity_times_mean_free_path_1e-16_ohm_m2": 23.9, "lowest_plasma_frequency_eV": 2.99, "highest_plasma_frequency_eV": 4.74, "resistivity_times_mean_free_path_along_best_axis_1e-16_ohm_m2": 14.2, "resistivity_times_mean_free_path_along_worst_axis_1e-16_ohm_m2": 36.4}, "structure": {"cell": {"a": 10.858, "c": 4.62}, "sites": [["Ba", "1a", 0, 0, 0], ["Ba", "1d", "1/3", "2/3", 0.5], ["Ag", "3j", 0.1822, 0.371, 0], ["Ag", "3j", 0.3658, 0.2023, 0], ["Ag", "3k", 0.0134, 0.748, 0.5], ["Ag", "3k", 0.5579, 0.4053, 0.5], ["In", "1e", "2/3", "1/3", 0], ["In", "3j", 0.0265, 0.515, 0], ["In", "3k", 0.2858, 0.0115, 0.5]], "relaxed_in": "r²SCAN", "starting_structure": "a calculated one from the Alexandria database"}, "ground_state": {"method": "r²SCAN", "program": "dft", "energy_above_hull_meV_per_atom": 46, "magnetic_order": "none"}, "notes_on_the_results": {"notes": ["The plasma frequency is 2.99 eV in the ab plane and 4.74 along c, with a root mean square of 3.67. On their own k-mesh, these sums have 0.29 states per eV and atom at the Fermi level.", "The resistivity times λ is 36.4 × 10⁻¹⁶ Ω m² in the ab plane and 14.2 along c, with a harmonic mean of 23.9."]}, "run_times": {"this_property": ["r²SCAN single point with band energies, 10 runs (21 atoms, 144 k-points): from 36 s (bands at 30 k-points) to 8.1 min (bands at 490 k-points) on 16 vCPUs (Intel Xeon), summing to 45 min.", "BoltzTraP2, band interpolation and Boltzmann transport, 5 runs (21 atoms, 9 bands): from 3 s (64 irreducible k-points) to 7 s (980 irreducible k-points) on 4 vCPUs (AMD EPYC), summing to 23 s.", "Together these used 12 vCPU-hours."]}}